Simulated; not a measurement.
{"formula": "Sr16Cu8O16(BO3)(CO3)7", "space_group": "P1", "property": "magnetic ground state among collinear orders", "method": {"name": "r²SCAN", "program": "dft", "known_error": "On oxides and halides that come out as metals without a U in our tests, it told rightly whether a magnet has a net moment or is an antiferromagnet in 25 of 44, and gave moments to 32 of 38 that have no magnetic order. Its competing phases and elements may have used any of our builds. Put on one zero, their energies agreed within 0.13 meV per atom in nine of ten, but about one magnetic run in fifty ended in another state."}, "notes": ["The moments are spins alone, and a site's is that within a sphere whose radius is about 0.4 of its atom's shortest bond.", "A label such as Cu1 counts that element's sites, in the structure's order.", "Without a U, r²SCAN can turn an insulating oxide or halide with moments into a metal.", "r²SCAN can give a metal moments that are too large, or that the real one lacks, and can choose the wrong order."], "caution": "Some of these results are doubtful; see the notes after them.", "structure": {"cell": {"a": 9.336, "b": 9.282, "c": 10.917, "alpha": 89.91, "beta": 90.08, "gamma": 71.92}, "sites": [["Sr", "1a", 0, 0, 0], ["Sr", "1a", -0.0009, 0.5087, 0.7656], ["Sr", "1a", 0.0159, 0.5203, 0.2466], ["Sr", "1a", 0.238, 0.761, 0.2608], ["Sr", "1a", 0.2332, 0.7367, 0.7501], ["Sr", "1a", 0.2647, 0.261, 0.0179], ["Sr", "1a", 0.2496, 0.2625, 0.4978], ["Sr", "1a", 0.482, 0.5077, -0.0036], ["Sr", "1a", 0.48, 0.4899, 0.5166], ["Sr", "1a", 0.506, 0.0151, 0.2385], ["Sr", "1a", 0.5006, 0.007, 0.7698], ["Sr", "1a", 0.7307, 0.2381, 0.7462], ["Sr", "1a", 0.7337, 0.25, 0.2624], ["Sr", "1a", 0.7491, 0.7588, 0.4968], ["Sr", "1a", 0.7616, 0.7731, 0.0144], ["Sr", "1a", 0.9798, 0.9866, 0.5166], ["Cu", "1a", 0.1142, 0.6232, 0.5056], ["Cu", "1a", 0.1281, 0.6362, 0.0051], ["Cu", "1a", 0.3635, 0.3705, 0.7569], ["Cu", "1a", 0.3773, 0.3879, 0.2566], ["Cu", "1a", 0.6268, 0.1343, 0.005], ["Cu", "1a", 0.6125, 0.1215, 0.505], ["Cu", "1a", 0.877, 0.8875, 0.2563], ["Cu", "1a", 0.865, 0.8722, 0.7565], ["B", "1a", 0.3697, 0.8949, 0.0109], ["C", "1a", 0.1131, 0.1513, 0.2603], ["C", "1a", 0.1105, 0.132, 0.7507], ["C", "1a", 0.3584, 0.883, 0.5063], ["C", "1a", 0.607, 0.6322, 0.7538], ["C", "1a", 0.6216, 0.6382, 0.2566], ["C", "1a", 0.8676, 0.3928, 1.0047], ["C", "1a", 0.858, 0.3831, 0.5086], ["O", "1a", -0.0031, 0.7543, 0.881], ["O", "1a", 0.0528, 0.0218, 0.755], ["O", "1a", 0.0045, 0.1951, 0.1837], ["O", "1a", 0.1198, 0.0484, 0.3406], ["O", "1a", 0.0608, 0.2363, 0.6703], ["O", "1a", 0.2169, 0.2177, 0.2598], ["O", "1a", 0.2131, 0.1362, 0.8273], ["O", "1a", 0.2415, 0.4972, 0.8804], ["O", "1a", 0.2548, 0.5153, 0.1311], ["O", "1a", 0.2499, 0.509, 0.3806], ["O", "1a", 0.2887, 0.7818, 0.5092], ["O", "1a", 0.2354, 0.493, 0.6312], ["O", "1a", 0.2615, 0.9551, 0.0982], ["O", "1a", 0.3603, 0.7843, 0.9306], ["O", "1a", 0.3228, 0.9911, 0.5838], ["O", "1a", 0.4596, 0.8726, 0.4243], ["O", "1a", 0.5024, 0.2639, 0.1319], ["O", "1a", 0.4981, 0.2561, 0.8809], ["O", "1a", 0.4899, 0.9544, 1.0032], ["O", "1a", 0.4869, 0.2456, 0.6314], ["O", "1a", 0.4935, 0.2541, 0.3819], ["O", "1a", 0.5115, 0.6786, 0.1816], ["O", "1a", 0.5605, 0.7368, 0.6732], ["O", "1a", 0.5461, 0.5242, 0.7572], ["O", "1a", 0.7257, 0.704, 0.2515], ["O", "1a", 0.6315, 0.5365, 0.3388], ["O", "1a", 0.7107, 0.6325, 0.8307], ["O", "1a", 0.7439, 1.003, 0.3797], ["O", "1a", 0.7351, -0.0072, 0.6305], ["O", "1a", 0.7551, 0.4292, 0.0775], ["O", "1a", 0.7518, 0.007, 0.8789], ["O", "1a", 0.7594, 0.0169, 0.1308], ["O", "1a", 0.8052, 0.4843, 0.5907], ["O", "1a", 0.8024, 0.2717, 0.5], ["O", "1a", 0.9679, 0.4629, 0.0124], ["O", "1a", 0.8839, 0.2901, 0.9224], ["O", "1a", 0.9822, 0.7412, 0.6313], ["O", "1a", 0.962, 0.3919, 0.4353], ["O", "1a", 0.9946, 0.7555, 0.3815], ["O", "1a", 1.0073, 0.7672, 0.1316]], "relaxed_in": "r²SCAN", "starting_structure": "a calculated one from the Materials Project"}, "values": {"magnetic_order": "ferrimagnetic", "kind_of_order_is_decided_in_this_method": false, "net_moment_μB_per_formula_unit": 0.16, "magnetisation_T": 0.002, "site_moments_μB": {"Cu1": 0.41, "Cu2": 0.39, "Cu3": -0.37, "Cu4": -0.37, "Cu5": 0.41, "Cu6": 0.39, "Cu7": -0.37, "Cu8": -0.37}, "spin_polarisation_at_fermi_level_percent": -3, "list_of_orders": [{"order": "spins opposed in all of the Cu3–Cu5 pairs at 3.85 Å, all of the Cu2–Cu8 pairs at 3.85 Å, all of the Cu5–Cu7 pairs at 3.86 Å, all of the Cu2–Cu4 pairs at 3.86 Å and all of the Cu1–Cu6 pairs at 7.51 Å", "energy_meV_per_magnetic_atom": 0.0}, {"order": "the ground state's order (spins opposed in all of the Cu3–Cu5 pairs at 3.85 Å, all of the Cu2–Cu8 pairs at 3.85 Å, all of the Cu5–Cu7 pairs at 3.86 Å, all of the Cu2–Cu4 pairs at 3.86 Å and none of the Cu1–Cu6 pairs at 7.51 Å)", "energy_meV_per_magnetic_atom": 0}, {"order": "spins opposed in all of the Cu3–Cu5 pairs at 3.85 Å, all of the Cu2–Cu8 pairs at 3.85 Å, none of the Cu5–Cu7 pairs at 3.86 Å, all of the Cu2–Cu4 pairs at 3.86 Å and all of the Cu1–Cu6 pairs at 7.51 Å", "energy_meV_per_magnetic_atom": 7.8}]}, "ground_state": {"method": "r²SCAN", "program": "dft", "energy_above_hull_meV_per_atom": 22}, "notes_on_the_results": {"notes": ["Another order lies about as low in the rougher runs, and the net moment is small, so the kind of order isn't decided.", "By their coarse meshes of k-points, the list's energies can be several meV off.", "The polarisation is averaged over about 0.1 eV, and is negative since it favours the minority spin.", "The crystal's relaxation moved far from the starting structure.", "Spins are opposed in all of the Cu3–Cu5 pairs at 3.85 Å and in all of the Cu2–Cu8 pairs at 3.85 Å. The pairs that O bridges at over 140° are Cu–O–Cu at 3.87 Å (174 to 180°), all opposed.", "This is the lowest state found from 49 collinear starts. The list's distances and energies, per Cu, are from rougher runs with fewer k-points, on the structure relaxed from parallel spins. Some spins of a parallel start turned over by themselves, so there is no relaxed parallel state to compare with. The list leaves out further states, from +7.8 up.", "It isn't a half-metal: the majority spin has a gap of 0.15 eV, but the Fermi level lies 0.26 eV below it."]}}